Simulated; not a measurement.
{"formula": "MnTe2", "space_group": "Pa-3", "property": "relaxed structure and ground state", "method": {"name": "vdW-DF3-opt2", "program": "VASP 6.6.1", "in_general": "The crystal is relaxed with density functional theory in VASP, a plane-wave PAW code, using vdW-DF3-opt2, a nonlocal van der Waals functional, with spin. DFT starts from a learned potential's guess (PET-MAD or PET-OMat) where that lies near the starting structure, and from the starting structure too where the guess goes far. A few collinear magnetic orders are tried wherever a moment survives, and the relaxation keeps the starting symmetry unless such an order lowers it. All this is at 0 K, for perfectly ordered crystals, without zero-point energy, spin–orbit coupling or a Hubbard U. VASP gives the energies, forces and stresses, and our own optimiser moves the atoms and the cell, with the stress corrected for the finite cutoff.", "caveats": ["This functional's exchange is a GGA's, which makes a magnetic insulator's gap far too narrow, or closes it. In our test rev-vdW-DF2 gave NiCl₂ 1.0 eV, where HSE06 gave 4.2.", "The ground state's runs didn't search the filling of the open d or f shell, so a state of lower energy, perhaps with a gap, may have been missed."]}, "notes": ["This functional's exchange is a GGA's, which makes a magnetic insulator's gap far too narrow, or closes it. In our test rev-vdW-DF2 gave NiCl₂ 1.0 eV, where HSE06 gave 4.2."], "values": {"volume_Å3_per_atom": 22.89, "density_g_per_cm3": 7.5, "formation_energy_eV_per_atom": -0.127, "band_gap_eV": 0.0, "magnetic_order": "antiferromagnetic", "net_spin_moment_μB_per_formula_unit": 0.0, "largest_atomic_spin_moment_μB": 2.76}, "structure": {"cell": {"a": 6.5}, "sites": [["Mn", "4a", 0, 0, 0], ["Te", "8c", 0.3651, 0.3651, 0.3651]], "relaxed_in": "vdW-DF3-opt2", "starting_structure": "a measured one from the Crystallography Open Database", "before_relaxation": {"space_group": "Pa-3", "cell": {"a": 6.943}, "sites": [["Mn", "4a", 0, 0, 0], ["Te", "8c", 0.386, 0.386, 0.386]]}}, "measured": ["Measured at an unlisted temperature: a = 6.943 Å (Elliott, Journal of the American Chemical Society, 1937; COD 1011352). Cells that old were often given in kX units, and so may be 0.2% too short. The relaxed volume is 17.9% smaller. In the measured cell, the relaxed fractional coordinates put every atom within 0.26 Å of its measured place. One Te atom's nearest Te in the measured crystal lies at 2.74 Å, and in the relaxed one those two lie 3.04 Å apart. Either the calculation or the measurement may be at fault, since published coordinates are often much less sure than the cell."], "notes_on_the_results": {"notes": ["Relaxed MnTe₂: space group Pa-3, 12 atoms in the primitive cell, 22.89 Å³ per atom, 7.50 g/cm³", "Neighbours: Mn has 6 Te at 2.68 Å [MnTe₆ octahedron, angles 84 to 96°]. Te has 3 Mn at 2.68 Å and 1 Te at 3.04 Å.", "DFT ends in this structure both from the starting structure and from a learned potential's guess.", "Formation energy: −0.127 eV per atom, from antiferromagnetic fcc Mn (space group Fm-3m, not its usual form) and trigonal Te (space group P3_121).", "Magnetism: antiferromagnetic, with no net moment. Spins are opposed in 2/3 of the Mn–Mn pairs at 4.60 Å and in 1/3 at 6.50 Å. The moments within atomic spheres, whose radii are about 0.4 of each atom's shortest bond and so grow with it, are Mn ±2.76 μB.", "This is the lowest state found from 26 collinear starts. On one structure close to the final one, rougher runs with fewer k-points give the states these energies in meV per Mn, by the share of Mn–Mn pairs that are opposed: this order (2/3 at 4.60 Å and 1/3 at 6.50 Å), −86; 2/3 at 4.60 Å and none at 6.50 Å, −63; half at 4.60 Å and all at 6.50 Å, −36; 1/3 at 4.60 Å and 1/3 at 6.50 Å, −8.4; parallel, 0. With each relaxed and with the full k-points, this state lies 44 meV per Mn below parallel spins.", "This order strains the crystal by up to 0.3% and shifts atoms by up to 0.02 Å, which is averaged out in the structure above.", "Band gap (vdW-DF3-opt2): none, so it is a metal. The density of states at the Fermi level, averaged over about 0.1 eV, is 0.78 per eV per atom."]}, "run_times": {"this_calculation": ["VASP, vdW-DF3-opt2 single point, 36 runs (12 atoms): from 45 s (5×5×5 k-mesh, light settings) to 6.4 min (256 k-points, spin-polarised) on 16 vCPUs, summing to 71 min.", "VASP, vdW-DF3-opt2 single point, 22 runs (24 atoms, spin-polarised): from 3.7 min (54 k-points, light settings) to 2.4 h (64 k-points, light settings) on 32 vCPUs, summing to 5.0 h.", "The learned potential PET-OMat, finite-difference Hessian to precondition DFT's relaxation, 9 runs: from 9 s (12 atoms) to 13 s (24 atoms) on 4 vCPUs (AMD EPYC), summing to 97 s.", "VASP, vdW-DF3-opt2 relaxation, 6 runs (12 atoms, spin-polarised): from 3.6 min (5×5×5 k-mesh, 3 steps) to 17 min (5×5×5 k-mesh, 5 steps) on 16 vCPUs, summing to 43 min.", "VASP, vdW-DF3-opt2 relaxation, 3 runs (24 atoms, 48 k-points, spin-polarised): from 24 min (4 steps) to 33 min (6 steps) on 32 vCPUs, summing to 84 min.", "VASP, vdW-DF3-opt2 single point with band energies (24 atoms, 100 k-points, bands at 75 k-points, spin-polarised): 39 min on 32 vCPUs (Intel Xeon).", "Together these used 257 vCPU-hours."]}}